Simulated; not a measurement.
{"formula": "BaTaF7", "space_group": "Pa-3", "property": "Bader charges", "method": {"name": "r²SCAN, with Bader's analysis of the density", "program": "our DFT code", "known_error": "In our tests on over 100 crystals, our DFT code's and VASP's mean charges of an element differed by 0.01 e in the median, and by about 0.3 e at most, in perchlorates, where our DFT code's match a calculation with all the electrons."}, "notes": ["Sites are numbered by element in the order of the structure's list, and are given only where an element's atoms differ by 0.05 e or more.", "A Bader charge is not an oxidation state: in a salt it's usually smaller, and in an alloy it also counts how the atoms share the space.", "Our own script averages the atoms' charges, and gives any maximum of the density on a bond between two like atoms of a non-metal or metalloid to those atoms.", "The values leave out spin–orbit coupling.", "The remaining notes are on the crystal's structure and ground state.", "The gap of a halide in r²SCAN is typically 25 to 35% too narrow, by our tests."], "caution": "The crystal's structure or ground state is in some doubt; see the notes after the results.", "values": {"mean_charges_e": {"Ba": 1.8, "Ta": 3.29, "F": -0.73}, "charges_of_unlike_sites_e": {"F1": -0.7, "F2": -0.76, "F3": -0.7}, "mean_basin_volumes_Å3": {"Ba": 22.8, "Ta": 8.5, "F": 12.9}}, "structure": {"cell": {"a": 9.908}, "sites": [["Ba", "4a", 0, 0, 0], ["Ba", "4b", 0.5, 0.5, 0.5], ["Ta", "8c", 0.2234, 0.2234, 0.2234], ["F", "8c", 0.3358, 0.3358, 0.3358], ["F", "24d", 0.0529, 0.1178, 0.2561], ["F", "24d", 0.1008, 0.1348, 0.7747]], "relaxed_in": "r²SCAN", "starting_structure": "a calculated one from the Materials Project"}, "ground_state": {"method": "r²SCAN", "program": "our DFT code", "energy_above_hull_meV_per_atom": 0, "magnetic_order": "none"}, "notes_on_the_results": {"notes": ["The remaining notes are on the crystal's structure and ground state.", "Learned potentials relaxed some other structures of this formula and put them higher, and DFT didn't calculate them, so one may still be lower."]}, "run_times": {"this_property": ["Our DFT code, r²SCAN single point with Bader charges (72 atoms, 54 k-points): 34 s on 16 vCPUs (AMD EPYC)."]}}